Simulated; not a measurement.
{"formula": "MnNiP", "space_group": "P-62m", "property": "shifts of the vibrations at Γ with pressure", "method": {"name": "harmonic modes at Γ, from force constants by displacements in r²SCAN, in cells with 2% less and more volume, with the shape and atoms relaxed, in the same magnetic order", "program": "The DFT code, with our own scripts for the modes and their slopes", "known_error": "In our only test on a metal, Sb, the slope was nearly twice the measured one, while in 14 insulators without moments, half of 62 measured slopes, all under 10 cm⁻¹ per GPa, were met within 0.4."}, "notes": ["A Grüneisen parameter is −d ln ν/d ln V, and a slope is that times the frequency over the bulk modulus, both at zero pressure and 0 K.", "In our tests, two codes' Grüneisen parameters differed by up to 0.15 for lines above 170 cm⁻¹, and mostly by up to 0.4 for those from 90 to 150, and none under 90 was compared. For a line near 90 cm⁻¹ that pressure softens fast, they were −5.9 and −4.4.", "In our tests on 20 non-magnetic metals in r²SCAN, 1.5 times the k-points along each axis changed the highest line's Grüneisen parameter by 3% or less in 18, and by 10 and 14% in the other two.", "The k-points can move a metal's low modes far: in our tests a denser mesh raised one by half in one metal, and made a large imaginary one real in another.", "The remaining notes are on the crystal's structure and ground state.", "A non-collinear magnetic order, of which none was calculated, may be lower.", "r²SCAN can give a metal moments that are too large, or that the real one lacks, and can choose the wrong order.", "r²SCAN's large moments on Mn made several metals' volumes over 5% too large in our tests."], "caution": "Some of these results are doubtful; see the notes after them.", "structure": {"cell": {"a": 5.911, "c": 3.504}, "sites": [["Mn", "3f", 0.4011, 0, 0], ["Ni", "3g", 0.7453, 0, 0.5], ["P", "1a", 0, 0, 0], ["P", "2d", "1/3", "2/3", 0.5]], "relaxed_in": "r²SCAN", "starting_structure": "a calculated one from the Materials Project"}, "values": {"highest_mode_slope_cm-1_per_GPa": 4.2, "highest_mode_gruneisen_parameter": 1.58, "least_gruneisen_parameter_of_modes_from_50_cm-1": 1.2, "modes": [{"frequency_cm-1": 153, "symmetry": "E′", "allowed_in": "Raman and infrared", "gruneisen_parameter": 1.9, "slope_cm-1_per_GPa": 2.0, "kinetic_energy_and_motion": "Mn 75%, Ni 18%"}, {"frequency_cm-1": 157, "symmetry": "A2′", "allowed_in": "neither Raman nor infrared", "gruneisen_parameter": 1.2, "slope_cm-1_per_GPa": 1.4, "kinetic_energy_and_motion": "Mn 64%, Ni 36%"}, {"frequency_cm-1": 165, "symmetry": "E′", "allowed_in": "Raman and infrared", "gruneisen_parameter": 2.6, "slope_cm-1_per_GPa": 3.0, "kinetic_energy_and_motion": "Ni 65%, P 22%"}, {"frequency_cm-1": 166, "symmetry": "E″", "allowed_in": "Raman", "gruneisen_parameter": 3.1, "slope_cm-1_per_GPa": 3.7, "kinetic_energy_and_motion": "Ni 98%"}, {"frequency_cm-1": 183, "symmetry": "A2″", "allowed_in": "infrared", "gruneisen_parameter": 1.75, "slope_cm-1_per_GPa": 2.3, "kinetic_energy_and_motion": "Ni 43%, P 33%, Mn 25%"}, {"frequency_cm-1": 190, "symmetry": "A1′", "allowed_in": "Raman", "gruneisen_parameter": 2.11, "slope_cm-1_per_GPa": 2.9, "kinetic_energy_and_motion": "Mn 77%, Ni 23%"}, {"frequency_cm-1": 195, "symmetry": "E″", "allowed_in": "Raman", "gruneisen_parameter": 2.43, "slope_cm-1_per_GPa": 3.4, "kinetic_energy_and_motion": "Mn 98%"}, {"frequency_cm-1": 217, "symmetry": "E′", "allowed_in": "Raman and infrared", "gruneisen_parameter": 2.28, "slope_cm-1_per_GPa": 3.5, "kinetic_energy_and_motion": "Mn 58%, Ni 35%"}, {"frequency_cm-1": 226, "symmetry": "A2′", "allowed_in": "neither Raman nor infrared", "gruneisen_parameter": 1.97, "slope_cm-1_per_GPa": 3.1, "kinetic_energy_and_motion": "Ni 64%, Mn 36%"}, {"frequency_cm-1": 254, "symmetry": "A1″", "allowed_in": "neither Raman nor infrared", "gruneisen_parameter": 1.39, "slope_cm-1_per_GPa": 2.5, "kinetic_energy_and_motion": "P 100%; stretches Mn–P"}, {"frequency_cm-1": 272, "symmetry": "A1′", "allowed_in": "Raman", "gruneisen_parameter": 2.18, "slope_cm-1_per_GPa": 4.2, "kinetic_energy_and_motion": "Ni 77%, Mn 23%"}, {"frequency_cm-1": 291, "symmetry": "A2″", "allowed_in": "infrared", "gruneisen_parameter": 1.75, "slope_cm-1_per_GPa": 3.6, "kinetic_energy_and_motion": "P 63%, Mn 37%; stretches Mn–P"}, {"frequency_cm-1": 322, "symmetry": "E′", "allowed_in": "Raman and infrared", "gruneisen_parameter": 2.37, "slope_cm-1_per_GPa": 5.4, "kinetic_energy_and_motion": "P 72%, Ni 19%; stretches Ni–P and Mn–P"}, {"frequency_cm-1": 359, "symmetry": "A2″", "allowed_in": "infrared", "gruneisen_parameter": 2.51, "slope_cm-1_per_GPa": 6.4, "kinetic_energy_and_motion": "P 83%, Ni 16%; stretches Ni–P"}, {"frequency_cm-1": 359, "symmetry": "E′", "allowed_in": "Raman and infrared", "gruneisen_parameter": 1.68, "slope_cm-1_per_GPa": 4.3, "kinetic_energy_and_motion": "P 80%, Ni 17%; stretches Ni–P and Mn–P"}, {"frequency_cm-1": 379, "symmetry": "E′", "allowed_in": "Raman and infrared", "gruneisen_parameter": 1.58, "slope_cm-1_per_GPa": 4.2, "kinetic_energy_and_motion": "P 90%; stretches Mn–P and Ni–P"}], "bulk_modulus_GPa": 141, "percent_change_of_axes_for_1_percent_of_volume": {"a": 0.31, "c": 0.38}}, "ground_state": {"method": "r²SCAN", "program": "dft", "energy_above_hull_meV_per_atom": 0, "magnetic_order": "antiferromagnetic"}, "notes_on_the_results": {"notes": ["If it's really a metal, free electrons largely hide the infrared lines.", "A separate calculation of its harmonic spectrum, by frozen waves, found no imaginary mode at its own wavevectors."]}, "run_times": {"this_property": ["r²SCAN relaxation in a fixed cell, 5 runs (18 atoms, 567 k-points, spin-polarised): from 22 s (1 step) to 75 s (2 steps) on 16 vCPUs, summing to 4.1 min.", "r²SCAN finite-difference Γ-point phonons with their ground state, 3 runs (18 atoms, 567 k-points, spin-polarised): 31 to 32 min each on 16 vCPUs (AMD EPYC), summing to 94 min.", "Together these used 26 vCPU-hours."]}}